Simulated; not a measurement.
{"step": "NH2* → NH* + H*", "face": "tetragonal WSi₂(112)", "about": "Part of a network of reactions for the thermal atomic layer deposition of WSi2 on itself. The slab was cut from the crystal at rev-vdW-DF2's lattice (a = 3.226, c = 7.858 Å), and is 8.4 Å thick, with its lowest 57% of atoms held and Si outermost. In rev-vdW-DF2 it had the lowest surface energy of 19 endings of 9 low-index faces that aren't polar, each in its smallest cell, at chemical potentials midway between those of the film's equilibria with its two neighbouring solids. In rev-vdW-DF2's tests of this slab with Cl, CO and an adatom, a finer k-mesh than the energies' moved an energy of adsorption by up to 0.005 eV (0.3%), a wider cell (where the site was the same) by 0.04 eV (2.4%), and more held layers by 0.09 eV (5.5%), where the percentages are of those energies' mean size. Its outer atoms shift off their symmetric places, in patterns that lie within 0.02 eV a cell of one another. The film is taken to be this form of the crystal, though it may grow in another, or be amorphous.", "method": "Plane-wave PAW DFT in our DFT code. rev-vdW-DF2 made the structures and vibrations, from starts that learned potentials proposed, and r²SCAN+rVV10, optB88-vdW and RPBE are single points on those structures. optB88-vdW is close kin to rev-vdW-DF2, so their agreement shows little, and RPBE has no dispersion, so it binds large fragments too weakly. A star marks what is adsorbed. Each fragment is alone in its cell on a clean face, where a film that grows is crowded and rough. Energies are electronic, with no zero-point energy unless they say so. The slab is W24Si60, with its lowest 48 atoms held, in a cell of 1.24 nm² by 25 Å, with a dipole correction. Its k-mesh is 2×2 shifted for structures and 3×3 for energies, which are extrapolated from a Gaussian smearing of 0.2 eV. Each energy had a search for lower electronic states. rev-vdW-DF2's also tested for a magnet, and the other methods have spin only where it found one. Wavenumbers are with the slab held still, so by the reduced mass the stretch of a bond to one of its atoms is too low, by up to about half where that atom is much the lighter. Reactants and products are each at their lowest found, and apart, from runs that aren't among those timed here. Atoms count as bonded within 1.22 times the sum of their covalent radii plus 0.1 Å, and hollows of different stacking aren't told apart.", "search": "The learned potential PET-MAD began 18 scans and 40 guesses with the bonds half made, and refined the lowest, which it also tried at 24 other places. Another learned potential climbed from 32 copies of the lowest tops. DFT tried 3 of the lowest paths, and a lower one may exist. Moves between sites and conformers are taken to be faster than the step. One calculator jumped between all these structures, which is the likely cause of any warning on its trajectory's energy.", "known_errors": ["Against 15 barriers of small molecules on Ru, Rh, Ir and NiAl, derived from measurements (three are those of functionals that match molecular beams, one of them RPBE), the mean absolute error was 0.41 eV (46% of the mean size) in rev-vdW-DF2, 0.50 (55%) in r²SCAN+rVV10, 0.35 (39%) in optB88-vdW and 0.16 (18%) in RPBE. On average rev-vdW-DF2 put the 7 from the gas 0.56 eV (77%) too low, the 5 splittings on the surface 0.29 eV (31%) too low and the 3 recombinations 0.28 eV (22%) too high. In rev-vdW-DF2, 29 differences between them of over 0.2 eV (0.87 on average) were 58% off, and 86% had the right sign. So rev-vdW-DF2 missed our pass mark (0.2 eV and 25%, with differences under 50% off and 85% right in sign). RPBE met it. Trends between faces are barely tested. No measured case had a halogen, a precursor or a large ligand, or was on Mo or a silicide.", "A random 162 steps were searched again on PET-MAD alone, about three times as hard and from another seed. In rev-vdW-DF2 its top was over 0.1 eV lower (about 14% of a typical barrier) in 24, and that much higher in 11. Only 10 of the lower ones were converged saddles that lead to the products, and those were at most 0.5 eV lower.", "As a test of the program alone, VASP made r²SCAN+rVV10 single points on the same structures for 1099 steps of smaller fragments without spin. Its barriers differed from our DFT code's by a mean 0.004 eV (0.6% of their mean size), and by at most 0.03."], "outcome": "The top is a saddle that was converged on DFT's forces, with a negative curvature along its mode. DFT relaxations from its two sides gave the structures before and after it. Those could stop at 0.05 eV/Å, so either may be a shelf and no true minimum.", "top_above_the_reactants_eV": {"rev-vdW-DF2": 1.69, "r²SCAN+rVV10": 1.73, "optB88-vdW": 1.76, "RPBE": 1.94, "range": "0.25 eV, 14% of their mean size (0.07 eV without RPBE)"}, "reaction_energy_eV": {"rev-vdW-DF2": -0.08, "r²SCAN+rVV10": -0.07, "optB88-vdW": -0.11, "RPBE": 0.16, "range": "0.27 eV, 257% of their mean size (0.04 eV without RPBE)", "signs": "differ, but only by RPBE's"}, "rates": {"about": "By transition-state theory, at kT/h over the highest in free energy of the top and the two sides, with no tunnelling, diffusion or count of equivalent paths. Where two fragments meet, a constant is per site, and is to be multiplied by both coverages. The adsorbate's atoms vibrate harmonically on a rigid slab, with imaginary modes and those under 50 cm⁻¹ raised to that, which understates the entropy of what is loosely bound.", "°C": [200, 300, 400], "forward": {"rev-vdW-DF2_zero_point_change_to_the_top_eV": -0.17, "rev-vdW-DF2_prefactor_over_the_top_at_300_°C_per_s": "1.0e+12", "log10_rate_constant_per_s": {"rev-vdW-DF2": [-4.2, -1.4, 0.6], "r²SCAN+rVV10": [-4.6, -1.7, 0.3], "optB88-vdW": [-4.9, -2.0, 0.1], "RPBE": [-6.9, -3.6, -1.3], "range": [2.7, 2.2, 1.9], "range_without_RPBE": [0.7, 0.6, 0.5]}}, "backward": {"rev-vdW-DF2_zero_point_change_to_the_top_eV": -0.1, "rev-vdW-DF2_prefactor_over_the_top_at_300_°C_per_s": "1.2e+13", "log10_rate_constant_per_s": {"rev-vdW-DF2": [-4.8, -1.6, 0.6], "r²SCAN+rVV10": [-5.1, -1.9, 0.4], "optB88-vdW": [-5.8, -2.5, -0.1], "RPBE": [-5.0, -1.8, 0.5], "range": [1.0, 0.9, 0.7], "range_without_RPBE": [1.0, 0.9, 0.7]}}}, "in_rev-vdW-DF2": {"apart": {"NH2*": "N to 1 Si", "H*": "H to 1 Si", "NH*": "N to 2 Si and 1 W"}, "along_the_path": {"before": {"eV_against_the_top_on_the_structures_mesh": -1.27, "parting_N1–H3_Å": 1.02, "bonded": "N to 1 Si and 1 W"}, "top": {"eV_against_the_top_on_the_structures_mesh": 0.0, "parting_N1–H3_Å": 1.54, "bonded": "N to 1 Si and 1 W; H to 1 Si"}, "after": {"eV_against_the_top_on_the_structures_mesh": -0.53, "parting_N1–H3_Å": 2.54, "bonded": "N to 1 Si and 1 W; H to 2 Si"}}, "at_the_top": {"bonds_to_the_slab_Å": {"N1–Si(s)": [1.71], "N1–W(s)": [2.28], "H3–Si(s)": [1.78]}, "own_bonds_Å": {"N1–H2": 1.02}, "bader_charge_e": -1.2, "bader_charges_e": {"N1": -1.54, "H2": 0.38, "H3": -0.04}, "work_function_eV": {"clean": 4.63, "with_it": 4.38}, "d_band_centre_of_the_bonded_atoms_when_clean_eV": -0.31, "largest_move_of_a_slab_atom_Å": 0.78, "wavenumbers_cm-1": "1226i 315 332 590 695 742 766 1130 3398", "structure_Å": "N1 0.00 0.00 0.75; H2 0.19 0.39 1.67; H3 0.32 -1.46 0.38; W(s) 0.56 1.11 -1.17; Si(s) -1.49 -0.08 -0.09; Si(s) -0.32 -2.89 -0.47"}}, "doubts": ["Some of these results are doubtful; see the notes after them."], "notes_on_the_results": {"doubts": ["The top moves distant atoms of the slab by up to 0.49 Å, so its energy may include a change of the face itself."]}, "run_times": ["a search for a fragment's poses with the learned potential PET-MAD (87 atoms): 119 s on 16 vCPUs (AMD EPYC).", "a search for a step's saddles with the learned potential PET-MAD (87 atoms): 852 s on 16 vCPUs (AMD EPYC).", "rev-vdW-DF2 search for a saddle and its ends in our DFT code, with the learned potential PET-MAD choosing the steps (87 atoms): 1,244 s on 16 vCPUs (Intel Xeon).", "rev-vdW-DF2 relaxation of a slab in our DFT code (84 atoms): 26 s on 16 vCPUs (AMD EPYC).", "rev-vdW-DF2 single point on a slab in our DFT code, with a search for lower electronic states, 3 runs (84 to 87 atoms): 16 to 365 s each on 16 vCPUs (AMD EPYC, Intel Xeon).", "r²SCAN+rVV10 single point on a slab in our DFT code, with a search for lower electronic states, 2 runs (84 to 87 atoms): 82 to 307 s each on 16 vCPUs (AMD EPYC).", "optB88-vdW single point on a slab in our DFT code, with a search for lower electronic states, 2 runs (84 to 87 atoms): 29 to 37 s each on 16 vCPUs (AMD EPYC).", "RPBE single point on a slab in our DFT code, with a search for lower electronic states, 2 runs (84 to 87 atoms): 19 to 46 s each on 16 vCPUs (AMD EPYC).", "searches for saddles and their ends with a learned potential, and not DFT (87 atoms): 20 s on one shared H100.", "rev-vdW-DF2 force constants of an adsorbate by finite differences in our DFT code (87 atoms): 241 s on 16 vCPUs (AMD EPYC)."]}